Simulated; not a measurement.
{"formula": "Ba2Cu2TeSeF2", "space_group": "P4mm", "property": "relaxed structure and formation energy", "method": {"name": "r²SCAN", "program": "dft", "known_error": "On compounds other than oxides and halides in our tests, it missed measured formation enthalpies by 0.06 eV per atom and volumes by 1.6% on average. Its competing phases and elements may have used any of our builds. Put on one zero, their energies agreed within 0.13 meV per atom in nine of ten, but about one magnetic run in fifty ended in another state."}, "notes": ["A learned potential took the relaxation's first steps, and DFT finished it. No distortion of lower symmetry was looked for, except any that an order of spins or orbitals brings, so the crystal may be unstable against one.", "The values with spin–orbit coupling rest on a further run, with no atom moved. All the others leave it out.", "The hull is built from a list of measured and predicted phases of these elements, in the same method. Most of those were relaxed by a learned potential and then loosely by DFT, which in a few left the potential's cell as it was.", "In our tests the cohesive energies of 22 transition metals missed by 0.4 eV per atom on average, and a compound carries its elements' errors in proportion.", "A label such as Ba1 counts that element's sites, in the structure's order.", "Our list of phases has no other structure of this formula, so none was compared.", "r²SCAN puts Cu's and Ag's filled d levels too high, so such a compound's gap is typically 0.6 to 1.1 eV too narrow, and can close.", "With spin–orbit coupling a gap in r²SCAN is usually too narrow, so it needn't be nearer the real one than the gap without."], "structure": {"cell": {"a": 4.319, "c": 9.325}, "sites": [["Ba", "1a", 0, 0, 0], ["Ba", "1b", 0.5, 0.5, 0.3269], ["Cu", "2c", 0.5, 0, 0.6851], ["Te", "1a", 0, 0, 0.5212], ["Se", "1b", 0.5, 0.5, 0.8331], ["F", "2c", 0.5, 0, 0.1657]], "relaxed_in": "r²SCAN", "before_relaxation": {"source": "a calculated one from the Open Quantum Materials Database", "space_group": "P4mm", "cell": {"a": 4.294, "c": 9.258}, "sites": [["Ba", "1a", 0, 0, 0], ["Ba", "1b", 0.5, 0.5, 0.3339], ["Cu", "2c", 0.5, 0, 0.6847], ["Te", "1a", 0, 0, 0.5186], ["Se", "1b", 0.5, 0.5, 0.8355], ["F", "2c", 0.5, 0, 0.1689]]}}, "values": {"formation_energy_eV_per_atom": -2.189, "energy_above_hull_meV_per_atom": 7, "cohesive_energy_eV_per_atom": 4.49, "band_gap_eV": 1.48, "gap_is_direct": true, "least_direct_gap_eV": 1.48, "density_g_per_cm3": 6.17, "volume_Å3_per_atom": 21.75, "magnetic_order": "none", "formation_energy_with_spin_orbit_eV_per_atom": -2.186, "band_gap_with_spin_orbit_eV": 1.37, "least_direct_gap_with_spin_orbit_eV": 1.37, "dimensions_of_bonding": 3, "is_polar": true, "nearest_neighbours_Å": {"Cu–Se": 2.56, "Ba–F": 2.63, "Cu–Te": 2.65}, "neighbours": {"Ba1": "4 F at 2.66 Å and 4 Se at 3.43 Å [BaF₄Se₄ square antiprism]", "Ba2": "4 F at 2.63 Å and 4 Te at 3.55 Å [BaF₄Te₄ square antiprism]", "Cu": "2 Se at 2.56 Å, 2 Te at 2.65 Å and 4 Cu at 3.05 Å [CuSe₂Te₂ tetrahedron, angles 108 to 115°]", "Te": "4 Cu at 2.65 Å and 4 Ba at 3.55 Å", "Se": "4 Cu at 2.56 Å and 4 Ba at 3.43 Å", "F": "4 Ba (2 at 2.63 and 2 at 2.66 Å)"}, "shortest_distances_of_other_pairs_Å": {"Ba–Cu": 3.65}, "lowest_mixture_of_other_formulas": [{"formula": "BaCuSeF", "space_group": "P4/nmm", "share_of_atoms": 0.5, "formation_energy_eV_per_atom": -2.252, "structure_is_from": "the Materials Project"}, {"formula": "BaCuTeF", "space_group": "P4/nmm", "share_of_atoms": 0.5, "formation_energy_eV_per_atom": -2.14, "structure_is_from": "the Materials Project"}], "energy_above_that_mixture_meV_per_atom": 7}, "notes_on_the_results": {"notes": ["Through its 4 Se and 4 F, Ba1 shares faces with 4 Ba, edges with 4 Ba and 4 Cu, and corners with 4 Ba and 8 Cu. Through its 4 Te and 4 F, Ba2 shares faces with 4 Ba, edges with 4 Ba and 4 Cu, and corners with 4 Ba and 8 Cu. Through its 2 Te and 2 Se, Cu shares edges with 4 Ba and 4 Cu, and corners with 8 Ba and 4 Cu (Cu–Te/Se–Cu 109 to 115°).", "The formation energy is relative to bcc Ba, fcc Cu, trigonal Te, trigonal Se and F₂ molecules.", "No moments survive from a start with parallel spins.", "The band gap is direct, at Γ."]}, "run_times": {"relaxation_and_ground_state": ["The learned potential PET-MAD, first guess at the structure, which DFT may not use (8 atoms): 14 s on 4 vCPUs (Intel Xeon).", "r²SCAN single point, 3 runs (8 atoms): from 13 s (75 k-points) to 17 s (64 k-points, spin-polarised) on 4 vCPUs (AMD EPYC), summing to 44 s.", "r²SCAN relaxation (8 atoms, 64 k-points, 5 steps): 14 s on 4 vCPUs (AMD EPYC).", "r²SCAN single point with band energies, 2 runs (8 atoms, 64 k-points): 9 s (bands at 3 k-points) and 23 s (bands at 58 k-points) on 4 vCPUs (AMD EPYC).", "r²SCAN+SOC single point with band energies (8 atoms, 75 k-points, bands at 9 k-points): 34 s on 4 vCPUs (AMD EPYC).", "r²SCAN+SOC single point with band energies (8 atoms, 75 k-points, with a search for the band edges over many further k-points): 19 s on 16 vCPUs (AMD EPYC).", "Together these used 14 vCPU-minutes."]}}